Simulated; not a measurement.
{"material": "amorphous Si₃₉Zr₃₁Ta₃₀ oxide", "nominal_atomic_percent": {"O": 68.25, "Si": 12.38, "Ta": 9.52, "Zr": 9.84}, "how_its_cells_were_made": "The learned potential PET-MAD-S 1.6 cooled 6 melts of about 103 atoms (starting temperature 4400 to 4500 K) at 96 to 99 K/ps, with its pressure corrected to DFT's, to 45% of their starting temperature, and then to 300 K in a few ps. VASP, in r²SCAN+rVV10 without spin, then relaxed each glass's atoms and volume at 0 K. Springs kept the hot anions from pairing. So fast a quench leaves more disorder than a real glass has, and the composition may really crystallise or unmix.", "cell": "Number 6 of 6. One cell's values scatter about the glass's.", "atoms_in_the_cell": {"O": 69, "Si": 12, "Ta": 10, "Zr": 10}, "structure": {"method": "A learned potential's quench, last relaxed in r²SCAN+rVV10 by our DFT code.", "cubic_cell_side_angstrom": 11.097, "positions_angstrom": {"O": [[8.55, 6.71, 8.63], [10.87, 8.92, 8.46], [10.89, 0.36, 9.69], [7.04, 9.03, 1.23], [7.04, 1.16, 5.98], [9.06, 3.15, 10.94], [4.76, 1.06, 7.58], [1.59, 10.0, 0.07], [3.92, 0.48, 0.26], [1.69, 8.02, 6.69], [10.2, 7.65, 6.46], [9.74, 1.54, 2.07], [9.22, 2.57, 4.45], [8.74, 9.17, 9.85], [0.22, 10.33, 3.06], [8.81, 10.95, 3.68], [1.05, 7.0, 4.11], [5.98, 6.07, 6.2], [4.25, 7.63, 6.93], [0.49, 5.13, 0.06], [7.35, 4.47, 9.61], [4.06, 9.75, 8.51], [10.91, 4.08, 7.54], [5.98, 3.82, 4.98], [3.65, 2.69, 2.12], [6.75, 8.82, 3.92], [0.23, 2.81, 9.81], [7.9, 8.01, 5.89], [2.61, 4.04, 10.62], [4.76, 7.21, 1.1], [10.23, 5.27, 4.93], [4.89, 5.1, 10.4], [4.96, 2.31, 9.75], [2.5, 0.59, 9.23], [4.88, 3.95, 7.48], [8.42, 10.54, 7.43], [1.39, 1.48, 0.76], [7.39, 1.73, 8.59], [7.63, 5.94, 4.23], [4.43, 7.8, 4.27], [2.33, 3.05, 8.42], [8.3, 0.83, 10.91], [6.09, 10.6, 10.05], [0.66, 3.39, 5.04], [4.99, 1.18, 4.25], [5.39, 10.55, 2.53], [8.18, 4.44, 6.35], [2.19, 5.01, 2.76], [2.99, 5.74, 5.42], [4.5, 7.5, 9.58], [9.48, 8.47, 3.25], [0.54, 6.48, 8.51], [6.39, 8.42, 7.81], [9.4, 1.92, 7.02], [2.68, 10.83, 2.29], [10.94, 7.66, 0.32], [3.03, 5.49, 8.35], [9.63, 10.12, 1.08], [0.26, 3.46, 2.31], [1.64, 1.06, 4.26], [2.29, 9.54, 4.48], [9.05, 5.86, 0.04], [6.79, 6.85, 10.56], [6.34, 2.46, 0.72], [3.14, 2.7, 5.7], [5.55, 9.94, 5.84], [7.16, 1.53, 3.05], [1.01, 1.38, 6.74], [10.42, 5.95, 2.33]], "Si": [[8.07, 1.01, 7.27], [8.77, 1.55, 3.31], [2.37, 0.16, 0.74], [7.99, 5.95, 9.93], [4.85, 8.39, 8.31], [1.67, 2.15, 5.44], [5.21, 6.65, 10.76], [9.8, 9.95, 2.73], [6.99, 4.99, 5.38], [1.69, 10.72, 3.56], [10.49, 6.15, 0.69], [0.35, 7.7, 7.53]], "Ta": [[7.4, 2.67, 10.29], [4.0, 3.82, 9.31], [2.46, 7.71, 4.98], [1.03, 1.52, 8.63], [4.1, 5.61, 6.83], [9.86, 3.56, 6.09], [0.49, 4.87, 3.48], [4.45, 0.36, 9.25], [5.98, 8.17, 5.63], [7.66, 10.14, 10.98]], "Zr": [[9.28, 7.06, 4.6], [1.0, 4.68, 9.18], [5.08, 2.26, 5.93], [5.15, 1.5, 2.05], [5.43, 8.59, 2.4], [10.92, 9.37, 10.5], [8.65, 8.54, 7.77], [2.06, 3.52, 1.36], [10.29, 1.65, 0.2], [6.57, 10.95, 4.34]]}}, "density": {"method": "The volume that VASP's r²SCAN+rVV10 gave after the learned potential's quench.", "known_error": "It was 4% from the measured density (root mean square) in 45 oxide glasses and dense films.", "g_per_cm3": 5.06}, "thermal_conductivity": {"method": "Calculated by the harmonic theory of Allen and Feldman, in r²SCAN+rVV10 without spin, by our plane-wave PAW DFT code. That relaxed the cell's atoms again at its volume, to 0.003 eV/Å, and found its force constants by perturbation theory, at 500 eV and Γ. They were interpolated to 4×4×4 wavevectors, with the long-ranged forces of the Born charges. A mode's diffusivity sums its couplings to the others by the heat flux, and we gave that sum's delta function a Gaussian's standard deviation of 1.2 meV, which is four spacings of the lower half of the modes. The modes have Bose–Einstein statistics, and the structure is frozen at every temperature. Anharmonicity, the long free paths of sound waves, any electrons' heat and a film's interfaces are left out.", "known_error": "It usually reads low, and it failed its check on films. For about 55 bulk oxide glasses at room temperature, it gave a median 0.8 of the measured value, and 0.65 to 1.1 for eight in ten. About a quarter of those were measured as diffusivities, which we multiplied by our own heat capacities. For 19 oxide and nitride films the median was 0.8 too, but that range was 0.5 to 1.6, and it predicted the changes between one laboratory's films no better than assuming none. In–Zn and In–Ga–Zn oxides read 0.45 to 0.75, and no oxide of Hf or Zr could be checked. Other temperatures are nearly unchecked, and the cold values can be much lower still, as Si₃N₄'s was at 100 K.", "at_300_k_w_per_m_k": 0.743, "along_x_y_and_z_at_300_k_w_per_m_k": [0.733, 0.735, 0.761], "by_temperature_w_per_m_k": {"100 K": 0.389, "150 K": 0.529, "200 K": 0.624, "250 K": 0.693, "300 K": 0.743, "400 K": 0.811, "500 K": 0.852, "600 K": 0.877}}, "dielectric_response": {"method": "Perturbation theory in r²SCAN+rVV10 by our DFT code, on a shifted 2×2×2 mesh, with the ions' part from the harmonic modes at Γ. One soft mode can dominate that part in a cell.", "known_error": "These weren't themselves checked against measurements. In 356 oxide cells both constants were a median 2% above those of a method in VASP, whose static constant erred by about 25% against measured oxides. That one was 1.6 to 1.8 times too high for five of nine films with much La or Zr, and only 0.4 to 0.6 of the four highest measured constants, those of Nb₂O₅, SrTa₂O₆, LaLuO₃ and a bismuth borate.", "electronic_dielectric_constant": 3.54, "static_dielectric_constant": 11.8, "mean_born_charges_e": {"O": -2.19, "Si": 3.77, "Ta": 5.54, "Zr": 5.05}}, "run_times": ["r²SCAN+rVV10 relaxation, perturbation theory with a field and Allen–Feldman sums in our DFT code (101 atoms): 516 s on 16 vCPUs (AMD EPYC)."]}